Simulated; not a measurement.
{"formula": "C14H11NO4S", "space_group": "P-1", "property": "refractive index and optical absorption", "method": {"name": "r²SCAN+rVV10 by independent particles, moved to HSE06's gap, without excitons, local fields, phonons or spin–orbit coupling", "program": "dft", "known_error": "In our tests on three crystals of molecules or rare-gas atoms the refractive index was 6 to 9% too high, partly because their relaxed cells are denser than the measured ones."}, "notes": ["Local fields, which are strong in a molecule or a molecular ion, would lower the index most along its bonds, and can halve the birefringence, though they hardly changed a carbonate's.", "The onsets rest on HSE06's gap, which is too narrow in such crystals, and leave out excitons, which lower a real edge and so take back much of that error, or reverse it. In our two tests, that gap lay 0.3 and 0.4 eV above the measured edge of absorption.", "Coordinates of k are in the reciprocal axes of the conventional cell.", "The remaining notes are on the crystal's structure and ground state.", "In a crystal of molecules, the gap in r²SCAN+rVV10 was typically 35 to 45% narrower than by G₀W₀ in our tests."], "caution": "Some of these results are doubtful; see the notes after them.", "structure": {"cell": {"a": 8.144, "b": 8.648, "c": 10.074, "alpha": 99.34, "beta": 93.1, "gamma": 115.25}, "sites": [["C", "2i", 0.0206, 0.2277, 0.0395], ["C", "2i", 0.0185, 0.5309, 0.8298], ["C", "2i", 0.0289, 0.2819, 0.4694], ["C", "2i", 0.0546, 0.8924, 0.3578], ["C", "2i", 0.0901, 0.691, 0.9213], ["C", "2i", 0.1051, 0.8349, 0.4681], ["C", "2i", 0.1287, 0.1647, 0.6889], ["C", "2i", 0.166, 0.5525, 0.2257], ["C", "2i", 0.202, 0.3102, 0.0976], ["C", "2i", 0.2132, 0.3398, 0.5173], ["C", "2i", 0.2598, 0.2804, 0.6255], ["C", "2i", 0.274, 0.4692, 0.1895], ["C", "2i", 0.3467, 0.8493, 0.6214], ["C", "2i", 0.4672, 0.5215, 0.2373], ["H", "2i", 0.0081, 0.6726, 0.6159], ["H", "2i", 0.0365, 0.894, 0.0345], ["H", "2i", 0.1082, 0.4713, 0.8022], ["H", "2i", 0.1607, 0.9828, 0.3105], ["H", "2i", 0.1721, 0.1211, 0.7731], ["H", "2i", 0.2246, 0.6778, 0.2955], ["H", "2i", 0.2334, 0.7532, 0.9649], ["H", "2i", 0.2948, 0.7074, 0.6064], ["H", "2i", 0.3021, 0.8973, 0.7131], ["H", "2i", 0.3195, 0.4312, 0.4707], ["H", "2i", 0.4952, 0.911, 0.6318], ["O", "2i", 0.2875, 0.8982, 0.506], ["O", "2i", 0.343, 0.0935, 0.1381], ["O", "2i", 0.4367, 0.2453, 0.9492], ["O", "2i", 0.4465, 0.3329, 0.6704], ["N", "2i", 0.4602, 0.5799, 0.8093], ["S", "2i", 0.3826, 0.2473, 0.0829]], "relaxed_in": "r²SCAN+rVV10", "starting_structure": "a measured one from the Crystallography Open Database"}, "values": {"refractive_index_at_long_wavelengths": 1.77, "electronic_permittivity": 3.12, "refractive_index_at_589_nm": 1.81, "refractive_index_at_589_nm_by_polarisation": {"at 23° from c": 1.69, "at 30° from b": 1.79, "at 20° from a": 1.95}, "birefringence_at_long_wavelengths": 0.226, "birefringence_at_589_nm": 0.258, "abbe_number": 22, "onset_of_direct_absorption_at_1_per_μm_eV": 4.31, "onset_above_band_gap_eV": 0.99, "onset_of_direct_absorption_at_10_per_μm_eV": 4.69, "direct_absorption_at_589_nm_per_μm": 0, "efficiency_of_an_ideal_solar_cell_0.5_μm_thick_by_direct_absorption_percent": 0.4}, "ground_state": {"method": "r²SCAN+rVV10", "program": "dft", "energy_above_hull_meV_per_atom": 287, "magnetic_order": "none"}, "notes_on_the_results": {"notes": ["Every transition is moved up by 0.82 eV, which makes the least direct gap 3.33 eV, as in HSE06. That is also its band gap, to within 0.02 eV.", "The transition across r²SCAN+rVV10's least direct gap, at the zone-boundary point k = (0.5, −0.5, 0), is weak: its Kane energy 2|p|²/m is 0.02 eV, as a mean over polarisations. The first transition at that point whose mean Kane energy is 1 eV or more lies 1.37 eV higher.", "Direct absorption that is under 1 per μm, but can still matter in a thick piece, begins at the least direct gap of 3.33 eV.", "Some polarisation reaches 1 per μm at 3.77 eV, but from 3.82 to 4.29 eV none does, and only at 4.44 eV do they all. The first polarisation lies at 50° from b and the last at 48° from b, 55° apart. In between, the strongest absorption falls back to 0.00 per μm, at 3.97 eV.", "Up to 10 eV, the mean ε₂, smoothed by 0.1 eV, has 5 peaks, of which the lowest in energy and the most prominent are 3.4 at 4.8 eV, 6.1 at 5.7 eV, 3.3 at 6.2 eV and 1.6 at 7.5 eV.", "A weaker band lies below the main absorption, and the onset at 1 per μm may be either's.", "The remaining notes are on the crystal's structure and ground state.", "Its volume ends 5% smaller than in the measured structure from which it began. The calculation leaves out thermal and zero-point expansion."]}, "run_times": {"this_property": ["HSE06 single point with band energies (62 atoms, 18 k-points, bands at 7 k-points): 40 s on 32 vCPUs (Intel Xeon).", "r²SCAN+rVV10 single point with independent-particle optics (62 atoms, 36 k-points, 253 bands, k·p interpolation between the k-points): 79 s on 16 vCPUs (Intel Xeon).", "r²SCAN+rVV10 single point with independent-particle optics (62 atoms, 36 k-points, 1 k-point for the optics, 87 empty bands): 40 s on 16 vCPUs (Intel Xeon).", "Together these used 53 vCPU-minutes."]}}